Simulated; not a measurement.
{"title": "HCl turning SH into H₂S, on bare zinc-blende ZnS(110) (after 1 HCl)", "sort": "an anion's removal by an acid", "process": "chemical etching, by neutral molecules or atoms in a vacuum, with no ions, light or solvent", "equation": "*Zn + *SH + HCl(g) → *Zn–Cl + H₂S(g)", "notation": "A star marks an atom that is bound to the rest of the solid, a dot a dangling bond, and (g) one molecule or atom in the gas. A cation is written with every halogen that touches it, shared ones included, and without its other anions, so that isn't its valence.", "surface": "bare zinc-blende ZnS(110). The surface had already been through *Zn + *S + HCl(g) → *Zn–Cl + *S–H. Each earlier step gave the lowest such product that a search found, whatever its barrier.", "molecules": ["HCl, hydrogen chloride"], "series": [{"series": "A molecule parts over two of the surface's atoms (the etchant: HX; the proton's relay: none; the surface: bare zinc-blende ZnS(110); the earlier steps: 1 × HX on one S; the atoms to which its halves are drawn: Zn and SH)", "what_changes": "the halogen X", "here": "Cl"}], "method": {"slab": "The slab was cut from the bulk crystal, with 5 atomic layers and a bare, relaxed back. The lowest 2 are held. For this record DFT relaxed all but the 24 held atoms of the slab's 62 (Zn₃₀HS₃₀Cl), in a periodic cell of 11.39 by 10.74 Å at 90° (1.22 nm²) that is 25 Å high.", "dft": "Plane-wave PAW DFT, with a cutoff of 510 eV (around which the plane waves fade out), a 2×2 mesh of k-points shifted from Γ by 0.5 and 0.5 of a step, Gaussian smearing of 0.01 eV and a dipole correction. Each gas is one molecule in a box, at the same cutoff. Structures were converged on r²SCAN+rVV10's own forces, to 0.03 eV/Å unless a doubt says otherwise, by our optimiser, in which a learned potential only chooses the next point. Each energy is then a single point with a search for lower electronic states, magnetic ones included. The values in HSE06-D3(BJ), rev-vdW-DF2, RPBE and ωB97M-V are such single points on r²SCAN+rVV10's structures, and not those methods' own minima or saddles. RPBE has no dispersion term, so can put a state that dispersion binds, as it does a large adsorbed molecule, far too high.", "search": "Paths were searched with the potential PET-MAD (PET-MAD-S 1.6, learned from r²SCAN without spin), with D3(BJ) added. From 5 choices of reacting atoms it relaxed 99 poses with the bonds half made, tried to climb from 9 of them to saddles, and drove the bonds from 10 other starts, and found 8 paths, repeats included. The choices were of these sorts: over two bonded atoms; over two atoms that aren't bonded. 6 of the lowest paths were then tried in DFT. The record gives one that runs downhill from the gas if there is one, and otherwise the lowest, preferring those without side reactions. Each saddle has a negative curvature in DFT, and was followed down on both sides. A lower path, or another reaction altogether, may exist. Any barrier between the gas and the path's start wasn't searched for in DFT. Beside those counts, a second search from 25 new starts, with another learned potential, offered DFT two further paths. The path that is given came from it. The lowest product was also sought by a second search, from new starts. DFT also relaxed an adsorbed form that an earlier search had met on this surface, for this step or another. That gave the adsorbed complex.", "zero_point_terms": "They are harmonic, from the vibrations of 18 atoms at and around the reacting bonds, with all the others held.", "warnings": "The optimiser's points go through the program's interface for dynamics, which can warn of a trajectory's energy whenever the search jumps to an unrelated structure. A real change of electronic state at a given structure shows against its single point, and is then listed as a doubt."}, "known_errors": ["This sort of step hasn't been checked against measurements. Where 17 saddles from the same search were set against experiments, mostly for small molecules on silicon and metals, r²SCAN+rVV10's energy from the gas was off by 0.38 eV on average (70% of their mean size), and too low in 16.", "In a random 44 steps with a whole barrier, a harder search from another seed moved that by a mean 0.04 eV (3%), and lowered no highest saddle by over 0.05 eV, but in two it found only a barrier 0.3 or 0.5 eV (5 or 48%) higher. Of eight with a partial or stray path, it lowered one by 1.05 eV (75% of those barriers' mean). Of 11 with no barrier, it gave a saddle in one. ", "Energies are electronic ones, extrapolated to no smearing, with no zero-point, thermal or entropy terms and no spin–orbit coupling. They hold for this slab and coverage, and the slab's size wasn't varied for this case.", "A surface that earlier steps prepared may not be in its lowest form. "], "doubts": ["Some of these results are doubtful; see the notes after them."], "reacting_bonds": {"mechanism_searched": "The molecule's Cl goes to Zn. Its H goes to SH, which leaves as H₂S.", "site_and_mechanism": "over two atoms that aren't bonded", "bonds_to_form": ["Zn51–Cl63", "S55–H64"], "bonds_to_break": ["Cl63–H64"], "bonds_free_to_break_or_stay": ["S55–Zn40", "S55–Zn50", "S55–Zn52"]}, "outcome": "One saddle was found on the path. The step's largest rise is from the adsorbed complex to the products apart. The path's end is barely a minimum, and would hardly last. In the adsorbed complex H64 is shared between the acid's own Cl63 and the surface's Cl61, at 1.57 and 1.56 Å, and Cl63 is also bonded to Zn50. That counts as adsorption, by a strong hydrogen bond. Once what leaves is taken away, Cl61 moves by 1.9 Å and bonds to Zn40. No path with both motions was calculated, and one may rise higher.", "values": [{"quantity": "barrier", "definition": "The energy of the saddle less that of the adsorbed complex. The path itself starts 0.41 eV above the latter, and no barrier between those two was calculated.", "eV": {"r²SCAN+rVV10": 1.25, "HSE06-D3(BJ)": 1.23, "rev-vdW-DF2": 1.12, "RPBE": 1.16, "ωB97M-V": 1.19}, "agreement": "The slab's 4 methods with dispersion span 0.13 eV, or 10% of r²SCAN+rVV10's value.", "zero_point_term_to_add_eV": {"r²SCAN+rVV10": -0.01}}, {"quantity": "saddle's energy from the gas", "definition": "The energy of the saddle less that of the reactants apart. It's negative where the saddle lies below the gas's level.", "eV": {"r²SCAN+rVV10": 0.17, "HSE06-D3(BJ)": 0.19, "rev-vdW-DF2": 0.17, "RPBE": 0.71, "ωB97M-V": 0.32}, "agreement": "The slab's 4 methods with dispersion agree on the sign, and span 0.15 eV, or 88% of r²SCAN+rVV10's value. RPBE, without dispersion, has the same sign as r²SCAN+rVV10.", "zero_point_term_to_add_eV": {"r²SCAN+rVV10": 0.0}}, {"quantity": "reverse barrier", "definition": "The energy of the saddle less that of the path's end.", "eV": {"r²SCAN+rVV10": 0.01, "HSE06-D3(BJ)": 0.03, "rev-vdW-DF2": 0.02, "RPBE": 0.01, "ωB97M-V": 0.1}, "agreement": "The slab's 4 methods with dispersion span 0.09 eV.", "zero_point_term_to_add_eV": {"r²SCAN+rVV10": -0.04}}, {"quantity": "largest rise", "definition": "Each method's own largest rise from one state to a later one, between the reactants and the products, among the states that it calculated. In r²SCAN+rVV10 it's from the adsorbed complex to the products apart. In r²SCAN+rVV10 its surface after the step lies 0.46 eV above the lowest product found, so a better way to the gas may need up to that much less.", "eV": {"r²SCAN+rVV10": 1.41, "HSE06-D3(BJ)": 1.45, "rev-vdW-DF2": 1.24, "RPBE": 1.16, "ωB97M-V": 1.19}, "agreement": "The slab's 4 methods with dispersion span 0.26 eV, or 18% of r²SCAN+rVV10's value.", "zero_point_term_to_add_eV": {"r²SCAN+rVV10": -0.03}}, {"quantity": "adsorption energy", "definition": "The energy of the adsorbed complex less that of the reactants apart. It's negative where the gas binds, before it reacts. Only places near the reacting sites were searched.", "eV": {"r²SCAN+rVV10": -1.08, "HSE06-D3(BJ)": -1.04, "rev-vdW-DF2": -0.95, "RPBE": -0.45, "ωB97M-V": -0.87}, "agreement": "The slab's 4 methods with dispersion agree on the sign, and span 0.21 eV, or 19% of r²SCAN+rVV10's value. RPBE, without dispersion, has the same sign as r²SCAN+rVV10.", "zero_point_term_to_add_eV": {"r²SCAN+rVV10": 0.01}}, {"quantity": "reaction energy", "definition": "The energy of the products apart less that of the reactants apart. It's negative where the step releases energy. The surface after was relaxed from this path's end, and may not be in its lowest form.", "eV": {"r²SCAN+rVV10": 0.33, "HSE06-D3(BJ)": 0.41, "rev-vdW-DF2": 0.3, "RPBE": 0.23, "ωB97M-V": 0.27}, "agreement": "The slab's 4 methods with dispersion agree on the sign, and span 0.14 eV, or 42% of r²SCAN+rVV10's value. RPBE, without dispersion, has the same sign as r²SCAN+rVV10.", "zero_point_term_to_add_eV": {"r²SCAN+rVV10": -0.02}}, {"quantity": "reaction energy to the lowest product found", "definition": "The same equation's energy, to the lowest product of a separate search over sites and conformers, which a learned potential proposed and DFT relaxed. No path to that product was calculated. This case's series take this value. Its route or site: over two bonded atoms. In it Zn40 is bonded to S43, S45, S34 and Cl63; Zn50 is bonded to S59, S44, Cl61 and Cl63; Zn52 is bonded to S57, S46, Cl61 and Cl63; Cl63 is bonded to Zn40, Zn50 and Zn52. The lowest product also has Zn50–Cl61 formed, which its energy includes.", "eV": {"r²SCAN+rVV10": -0.13, "HSE06-D3(BJ)": -0.07, "rev-vdW-DF2": -0.12, "RPBE": -0.13, "ωB97M-V": -0.24}, "agreement": "The slab's 4 methods with dispersion agree on the sign, and span 0.17 eV, or 131% of r²SCAN+rVV10's value. RPBE, without dispersion, has the same sign as r²SCAN+rVV10."}, {"quantity": "reaction energy before anything leaves", "definition": "The energy of the path's end less that of the reactants apart.", "eV": {"r²SCAN+rVV10": 0.15, "HSE06-D3(BJ)": 0.16, "rev-vdW-DF2": 0.16, "RPBE": 0.69, "ωB97M-V": 0.22}, "agreement": "The slab's 4 methods with dispersion agree on the sign, and span 0.07 eV, or 47% of r²SCAN+rVV10's value. RPBE, without dispersion, has the same sign as r²SCAN+rVV10.", "zero_point_term_to_add_eV": {"r²SCAN+rVV10": 0.04}}, {"quantity": "desorption energy of what leaves", "definition": "The energy of the products apart less that of the path's end. It includes the surface's relaxation afterwards, and no barrier to it was searched for. In r²SCAN+rVV10 its surface after the step lies 0.46 eV above the lowest product found, so a better way to the gas may need up to that much less.", "eV": {"r²SCAN+rVV10": 0.17, "HSE06-D3(BJ)": 0.25, "rev-vdW-DF2": 0.14, "RPBE": -0.47, "ωB97M-V": 0.04}, "agreement": "The slab's 4 methods with dispersion agree on the sign, and span 0.21 eV, or 124% of r²SCAN+rVV10's value. RPBE, without dispersion, has the opposite sign to r²SCAN+rVV10.", "zero_point_term_to_add_eV": {"r²SCAN+rVV10": -0.06}}], "rate_constants": {"about": "log₁₀ of rates in s⁻¹ over one saddle at one site, by harmonic transition-state theory. Each takes its method's energies, and r²SCAN+rVV10's quantum vibrations of the atoms that the zero-point terms cover, with those under 50 cm⁻¹ raised to that. The spread is that of the methods with dispersion. It isn't the whole error, since tunnelling, other paths, anharmonic motion and the other atoms' entropy are left out. None is given where a barrier is too low for the theory, or from a molecule that the method binds by under 3kT. They haven't been checked against measurements, and aren't rates of growth or etching.", "tables": [{"of": "From the gas over the saddle. It's for a free site and an ideal gas at 1 Torr, and holds while adsorbed molecules mostly desorb again. None is given where they would mostly fill the site. The products lie above this saddle, so the whole step can be far slower.", "rates": [{"celsius": 250, "log10_per_second": {"r²SCAN+rVV10": 0.4, "HSE06-D3(BJ)": 0.2, "rev-vdW-DF2": 0.4, "RPBE": -4.7, "ωB97M-V": -1.0}, "spread_in_decades": 1.4}, {"celsius": 600, "log10_per_second": {"r²SCAN+rVV10": 1.1, "HSE06-D3(BJ)": 1.0, "rev-vdW-DF2": 1.1, "RPBE": -2.0, "ωB97M-V": 0.3}, "spread_in_decades": 0.8}]}, {"of": "From the adsorbed complex over the saddle. The molecule can desorb instead, so this doesn't rank gases by how readily they react. The products lie above this saddle, so the whole step can be far slower.", "rates": [{"celsius": 25, "log10_per_second": {"r²SCAN+rVV10": -8.5, "HSE06-D3(BJ)": -8.2, "rev-vdW-DF2": -6.4, "RPBE": -6.9, "ωB97M-V": -7.5}, "spread_in_decades": 2.1}, {"celsius": 250, "log10_per_second": {"r²SCAN+rVV10": 0.7, "HSE06-D3(BJ)": 0.8, "rev-vdW-DF2": 1.9, "RPBE": 1.6, "ωB97M-V": 1.2}, "spread_in_decades": 1.2}, {"celsius": 600, "log10_per_second": {"r²SCAN+rVV10": 5.5, "HSE06-D3(BJ)": 5.6, "rev-vdW-DF2": 6.2, "RPBE": 6.1, "ωB97M-V": 5.8}, "spread_in_decades": 0.7}]}]}, "states": {"about": "All of these are r²SCAN+rVV10's, unless a key names another method. An atom's number is its place in the cell, and a bonded neighbour is any atom within about 1.3 times the sum of the covalent radii, which at a saddle can be a mere contact. Energies count from the surface before the step, with any arriving gas far away. An imaginary wavenumber is from DFT's curvature along a direction that the optimiser's model gave, so its size is a lower limit. Stiff vibrations are the harmonic ones above 1300 cm⁻¹, of the atoms around the reacting bonds alone. A slab's gap and edges are those of the whole thin slab at its k-points, surface states and underside included, so they aren't the material's own. Those points omit Γ, so they can overstate even the slab's gap, and serve only to compare states. Where a molecule has no bound empty level, its LUMO is a state of its box. The dipole is the whole cell's, and is positive where its positive end is on top.", "in_order": [{"state": "the surface before the step", "is": "a minimum", "lengths_Å": {"S55–Zn40": 2.38, "S55–Zn50": 2.31, "S55–Zn52": 2.57}, "stiff_vibrations_per_cm": [2668], "bonded_neighbours_Å": {"Zn40": "S45 2.29, S43 2.31, S34 2.32, S55 2.38", "Zn50": "S59 2.20, S44 2.24, S55 2.31", "Zn51": "S58 2.24, S56 2.24, S45 2.29", "Zn52": "Cl61 2.15, S57 2.28, S46 2.36, S55 2.57", "S55": "H62 1.35, Zn50 2.31, Zn40 2.38, Zn52 2.57"}, "bader_charges_e": {"Zn40": 0.96, "Zn50": 0.93, "Zn51": 0.92, "Zn52": 1.02, "S55": -0.47}, "gap_eV": {"r²SCAN+rVV10": 3.46, "HSE06-D3(BJ)": 4.2}, "band_edges_from_the_vacuum_eV": {"r²SCAN+rVV10": {"highest_filled": -6.78, "lowest_empty": -3.32}, "HSE06-D3(BJ)": {"highest_filled": -7.28, "lowest_empty": -3.08}}, "dipole_e_Å": -0.3}, {"state": "the arriving gas", "is": "a molecule of HCl", "lengths_Å": {"Cl63–H64": 1.28}, "stiff_vibrations_per_cm": [2972], "bonded_neighbours_Å": {"Cl63": "H64 1.28", "H64": "Cl63 1.28"}, "bader_charges_e": {"Cl63": -0.29, "H64": 0.29}, "homo_lumo_gap_eV": {"r²SCAN+rVV10": 7.77, "HSE06-D3(BJ)": 8.29}}, {"state": "the adsorbed complex", "is": "a minimum off the path, the lowest that was found with the gas whole or only sharing its H, which may lie at another site", "energy_eV": -1.08, "lengths_Å": {"Cl63–H64": 1.57, "Cl63–Zn50": 2.31, "H64–Cl61": 1.56}, "stiff_vibrations_per_cm": [2671], "bonded_neighbours_Å": {"Zn50": "S59 2.26, S44 2.31, S55 2.42, Cl63 2.31", "Cl61": "H64 1.56, Zn52 2.31", "Cl63": "H64 1.57, Zn50 2.31", "H64": "Cl61 1.56, Cl63 1.57"}, "bader_charges_e": {"Zn50": 1.01, "Cl61": -0.52, "Cl63": -0.53, "H64": 0.42, "sum over the atoms from the gas": -0.1}, "gap_eV": {"r²SCAN+rVV10": 3.63, "HSE06-D3(BJ)": 4.34}, "dipole_e_Å": -0.06, "other_bonds_since_the_reactants": "Zn50–Cl63 and Cl61–H64 formed"}, {"state": "the path's start", "is": "a minimum", "energy_eV": -0.68, "lengths_Å": {"Zn51–Cl63": 2.55, "S55–H64": 3.58, "Cl63–H64": 1.37, "S55–Zn40": 2.38, "S55–Zn50": 2.31, "S55–Zn52": 2.54}}, {"state": "the saddle", "is": "a saddle", "energy_eV": 0.17, "lengths_Å": {"Zn51–Cl63": 2.3, "S55–H64": 1.52, "Cl63–H64": 1.71, "S55–Zn40": 2.44, "S55–Zn50": 2.97, "S55–Zn52": 3.6}, "angles_deg": {"H64–Cl63–Zn51": 91, "Cl63–H64–S55": 165, "Zn40–S55–H64": 103, "Zn50–S55–H64": 147, "Zn52–S55–H64": 78}, "imaginary_wavenumber_per_cm": 57, "stiff_vibrations_per_cm": [2637], "bonded_neighbours_Å": {"Zn40": "S45 2.28, S43 2.32, S34 2.36, S55 2.44", "Zn50": "S59 2.26, S44 2.27, Cl61 2.38", "Zn51": "S58 2.29, S56 2.31, S45 2.37, Cl63 2.30", "Zn52": "S57 2.23, S46 2.24, Cl61 2.32", "S55": "H62 1.35, H64 1.52, Zn40 2.44", "Cl63": "Zn51 2.30", "H64": "S55 1.52"}, "bader_charges_e": {"Zn40": 0.95, "Zn50": 1.01, "Zn51": 1.01, "Zn52": 0.99, "S55": -0.3, "Cl63": -0.56, "H64": 0.3}, "gap_eV": {"r²SCAN+rVV10": 3.3, "HSE06-D3(BJ)": 4.03}, "dipole_e_Å": -0.17, "other_bonds_since_the_reactants": "Zn50–Cl61 formed"}, {"state": "the path's end", "is": "a minimum", "energy_eV": 0.15, "lengths_Å": {"Zn51–Cl63": 2.25, "S55–H64": 1.42, "Cl63–H64": 1.95, "S55–Zn40": 2.48, "S55–Zn50": 3.24, "S55–Zn52": 3.74}, "stiff_vibrations_per_cm": [1917, 2564], "bonded_neighbours_Å": {"Zn40": "S45 2.28, S43 2.32, S34 2.37, S55 2.48", "Zn50": "S59 2.24, S44 2.25, Cl61 2.36", "Zn51": "Cl63 2.25, S58 2.30, S56 2.33, S45 2.40", "Zn52": "S57 2.22, S46 2.23, Cl61 2.34", "S55": "H62 1.35, H64 1.42, Zn40 2.48", "Cl63": "Zn51 2.25", "H64": "S55 1.42"}, "bader_charges_e": {"Zn40": 0.95, "Zn50": 1.0, "Zn51": 1.01, "Zn52": 0.99, "S55": -0.19, "Cl63": -0.62, "H64": 0.22}, "gap_eV": {"r²SCAN+rVV10": 3.29, "HSE06-D3(BJ)": 4.02}, "dipole_e_Å": -0.26, "other_bonds_since_the_reactants": "Zn50–Cl61 formed"}, {"state": "the surface after the step", "is": "a minimum", "lengths_Å": {"Zn51–Cl63": 2.19}, "bonded_neighbours_Å": {"Zn40": "S45 2.25, S43 2.29, S34 2.31, Cl61 2.54", "Zn50": "S59 2.19, S44 2.21, Cl61 2.37", "Zn51": "Cl63 2.19, S58 2.33, S56 2.33, S45 2.45", "Zn52": "S57 2.19, S46 2.22, Cl61 2.39", "Cl63": "Zn51 2.19"}, "bader_charges_e": {"Zn40": 0.98, "Zn50": 0.97, "Zn51": 1.02, "Zn52": 0.97, "Cl63": -0.67}, "gap_eV": {"r²SCAN+rVV10": 3.16, "HSE06-D3(BJ)": 3.93}, "band_edges_from_the_vacuum_eV": {"r²SCAN+rVV10": {"highest_filled": -6.77, "lowest_empty": -3.61}, "HSE06-D3(BJ)": {"highest_filled": -7.29, "lowest_empty": -3.36}}, "dipole_e_Å": -0.43, "other_bonds_since_the_reactants": "Zn40–Cl61 and Zn50–Cl61 formed"}, {"state": "the leaving gas", "is": "a molecule of H₂S", "lengths_Å": {"S55–H64": 1.34}, "stiff_vibrations_per_cm": [2702, 2717], "bonded_neighbours_Å": {"S55": "H64 1.34, H62 1.34", "H64": "S55 1.34"}, "bader_charges_e": {"S55": 0.05, "H64": -0.03}, "homo_lumo_gap_eV": {"r²SCAN+rVV10": 6.18, "HSE06-D3(BJ)": 6.45}}]}, "structures": {"about": "Positions in Å of the reacting groups and the atoms that hold them, with the vacuum along +z. The minima and saddles are r²SCAN+rVV10's. The slab is periodic in its plane, so two bonded atoms may be printed a cell apart.", "the path's start": "S34 5.70 4.03 9.90; Zn40 5.72 2.61 11.73; S43 3.79 1.35 11.82; S44 3.81 6.77 11.81; S45 7.60 1.32 11.81; S46 7.60 6.70 11.87; Zn50 3.63 5.09 13.28; Zn51 7.64 -0.20 13.58; Zn52 7.80 5.52 13.87; S55 5.71 4.12 13.57; S56 5.72 -1.38 13.90; S57 9.46 3.93 13.79; S58 9.51 -1.44 13.86; S59 1.89 3.88 13.91; Cl61 7.46 6.52 15.74; H62 5.55 3.32 14.64; Cl63 7.84 1.52 15.45; H64 8.62 2.47 14.85", "the saddle": "S34 5.69 3.98 10.01; Zn40 5.70 2.47 11.83; S43 3.70 1.30 11.74; S44 3.84 6.75 11.80; S45 7.65 1.29 11.84; S46 7.59 6.80 11.72; Zn50 3.81 5.35 13.58; Zn51 7.66 -0.14 13.73; Zn52 7.77 5.50 13.54; S55 5.37 2.90 14.20; S56 5.69 -1.34 13.84; S57 9.44 4.07 13.90; S58 9.50 -1.50 13.85; S59 1.98 4.04 13.89; Cl61 5.82 5.89 14.74; H62 4.82 1.67 14.25; Cl63 7.80 1.30 15.52; H64 6.62 2.32 14.83", "the path's end": "S34 5.69 3.96 10.03; Zn40 5.71 2.44 11.84; S43 3.71 1.29 11.77; S44 3.84 6.80 11.76; S45 7.66 1.27 11.86; S46 7.59 6.80 11.71; Zn50 3.73 5.41 13.52; Zn51 7.70 -0.14 13.81; Zn52 7.77 5.47 13.50; S55 5.36 2.71 14.28; S56 5.71 -1.35 13.86; S57 9.45 4.06 13.90; S58 9.52 -1.56 13.85; S59 1.99 4.04 13.88; Cl61 5.76 5.71 14.67; H62 5.16 1.37 14.26; Cl63 8.00 1.24 15.56; H64 6.64 2.45 14.85"}, "notes_on_the_results": {"doubts": ["The path's start lies 0.41 eV above the adsorbed complex. No path up to it was converged, so a higher saddle may lie there."]}, "run_times": ["search for the lowest product with the learned potential PET-MAD and D3(BJ), 2 runs (62 to 64 atoms): 106 to 166 s each on 16 vCPUs (AMD EPYC).", "r²SCAN+rVV10 relaxation, with the learned potential PET-MAD choosing the steps, 14 runs (60 to 64 atoms): 37 to 149 s each on 16 vCPUs (AMD EPYC, Intel Xeon, Intel Xeon 6975P-C).", "r²SCAN+rVV10 single point, with a search for lower electronic states, 17 runs (60 to 64 atoms): 63 to 238 s each on 16 vCPUs (AMD EPYC, Intel Xeon, Intel Xeon 6975P-C).", "r²SCAN+rVV10 relaxation of a molecule in the DFT code, with the learned potential PET-MAD choosing the steps, 2 runs (2 to 3 atoms): 11 to 16 s each on 8 vCPUs (AMD EPYC, Intel Xeon).", "r²SCAN+rVV10 single point of a molecule in the DFT code, with a search for lower electronic states, 2 runs (2 to 3 atoms): 14 to 17 s each on 8 vCPUs (AMD EPYC).", "relaxations with the learned potential PET-MAD and D3(BJ), 2 runs (61 to 62 atoms): 51 to 64 s each on 8 vCPUs (Intel Xeon).", "search for the step's paths with the learned potential PET-MAD and D3(BJ) (64 atoms): 2,288 s on 16 vCPUs (AMD EPYC).", "starts for a second search with the learned potential PET-MAD and D3(BJ) (64 atoms): 106 s on 8 vCPUs (Intel Xeon).", "searches for saddles and their ends with a learned potential, and not DFT (64 atoms): 125 s on one shared H100.", "single points on a second search's paths with the learned potential PET-MAD and D3(BJ) (64 atoms): 93 s on 4 vCPUs (Intel Xeon).", "r²SCAN+rVV10 search for saddles and their ends in the DFT code, with the learned potential PET-MAD choosing the steps (64 atoms): 889 s on 16 vCPUs (AMD EPYC).", "first guesses at the step's saddles with the learned potential PET-MAD and D3(BJ) (64 atoms): 107 s on 16 vCPUs (AMD EPYC).", "relaxations with a learned potential, and not DFT (61 atoms): 35 s on one shared H100.", "checks of the proposed structures with the learned potential PET-MAD and D3(BJ) (64 atoms): 25 s on 8 vCPUs (Intel Xeon).", "rev-vdW-DF2 single point, with a search for lower electronic states, 2 runs (61 to 62 atoms): 51 to 91 s each on 16 vCPUs (AMD EPYC, Intel Xeon).", "RPBE single point, with a search for lower electronic states, 2 runs (61 to 62 atoms): 60 to 72 s each on 16 vCPUs (AMD EPYC, Intel Xeon).", "HSE06-D3(BJ) single point, with a search for lower electronic states, 2 runs (61 to 62 atoms): 17 to 19 s each on one H100.", "ωB97M-V single point, with a search for lower electronic states, 2 runs (61 to 62 atoms): 38 to 43 s each on one H100.", "rev-vdW-DF2 single point of a molecule in the DFT code, with a search for lower electronic states, 2 runs (2 to 3 atoms): 8 to 18 s each on 8 vCPUs (AMD EPYC, AMD EPYC 9755).", "RPBE single point of a molecule in the DFT code, with a search for lower electronic states, 2 runs (2 to 3 atoms): 5 to 7 s each on 8 vCPUs (AMD EPYC, AMD EPYC 9755).", "HSE06-D3(BJ) single point of a molecule in the DFT code, with a search for lower electronic states, 2 runs (2 to 3 atoms): 11 to 12 s each on 8 vCPUs (AMD EPYC).", "ωB97M-V single point of a molecule in the DFT code, with a search for lower electronic states, 2 runs (2 to 3 atoms): 29 to 91 s each on 8 vCPUs (AMD EPYC, Intel Xeon).", "rev-vdW-DF2 single points on 4 structures in the DFT code, with a search for lower electronic states (64 atoms): 367 s on 16 vCPUs (AMD EPYC 9755).", "RPBE single points on 4 structures in the DFT code, with a search for lower electronic states (64 atoms): 365 s on 16 vCPUs (AMD EPYC 9755).", "HSE06-D3(BJ) single points on 4 structures in the DFT code, with a search for lower electronic states (64 atoms): 67 s on one H100.", "ωB97M-V single points on 4 structures in the DFT code, with a search for lower electronic states (64 atoms): 155 s on one H100.", "r²SCAN+rVV10 force constants by finite differences in the DFT code, 5 runs (61 to 64 atoms): 895 to 2,680 s each on 16 vCPUs (AMD EPYC, AMD EPYC 9755, Intel Xeon).", "r²SCAN+rVV10 force constants by finite differences in the DFT code, 2 runs (2 to 3 atoms): 21 to 91 s each on 8 vCPUs (AMD EPYC, Intel Xeon)."]}